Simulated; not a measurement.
{"formula": "K3Ta3O6(BO3)2", "space_group": "P-62m", "property": "dielectric response", "method": {"name": "r²SCAN perturbation theory, at 0 K", "program": "dft", "known_error": "In our tests against measurements, in r²SCAN, electronic permittivities under 5, in transition metals' compounds, were typically 10% off (4 crystals), and static ones over 40 were from 6 to 130% too high, the largest worst (8, mostly measured at room temperature)."}, "notes": ["The indices and the reflectance, at normal incidence, hold well below the gap and above the vibrations, and the polarisability is by Clausius and Mossotti's relation. A single permittivity is a mean over directions, and the single index and the reflectance follow from the mean electronic permittivity. The principal indices are listed lowest first, and the birefringence is their spread.", "Tensors have x along a and y in the plane of a and b, and a Born tensor is that of the atom at its site's listed position, with a row for each direction of the field. An element's sites are numbered in the structure's order.", "The listed frequencies are harmonic, at Γ and transverse, with each degenerate set given once. Stability away from Γ wasn't calculated.", "The static permittivity is for a cell that keeps its shape, so it leaves out any part from a piezoelectric strain.", "The values leave out spin–orbit coupling.", "The remaining notes are on the crystal's structure and ground state.", "In a wide-gap oxide of Ti, V, Nb, Ta, Mo or W, the gap in r²SCAN is typically 0 to 15% below the measured edge of absorption, by our tests."], "values": {"static_permittivity": 41.1, "electronic_permittivity": 3.87, "ionic_permittivity": 37.2, "refractive_index": 1.97, "principal_refractive_indices": [1.95, 1.95, 2.005], "birefringence": 0.055, "reflectance_below_the_gap": 0.106, "electronic_polarisability_Å3_per_formula_unit": 30.6, "static_permittivity_tensor": [[20.3, 0, 0], [0, 20.3, 0], [0, 0, 82.6]], "electronic_permittivity_tensor": [[3.8, 0, 0], [0, 3.8, 0], [0, 0, 4.02]], "born_charges_e": [{"site": "K", "mean": 1.2, "tensor": [[1.44, 0, 0], [0, 0.98, 0], [0, 0, 1.2]]}, {"site": "Ta", "mean": 7.65, "tensor": [[7.63, 0, 0], [0, 6.51, 0], [0, 0, 8.8]]}, {"site": "B", "mean": 2.91, "tensor": [[4.14, 0.48, 0], [-0.48, 4.14, 0], [0, 0, 0.45]]}, {"site": "O1", "mean": -3.12, "tensor": [[-1.41, 0, 0], [0, -1.29, 0], [0, 0, -6.67]]}, {"site": "O2", "mean": -2.65, "tensor": [[-1.48, 0, 0], [0, -5.1, 0], [0, 0, -1.38]]}, {"site": "O3", "mean": -2.51, "tensor": [[-4.66, 0.61, 0], [1.02, -1.74, 0], [0, 0, -1.12]]}], "infrared_active_frequencies_cm-1": [97, 104, 135, 139, 150, 230, 269, 284, 297, 309, 403, 538, 633, 644, 696, 797, 1241, 1338], "permittivity_that_each_adds": [20.2, 0.03, 0.05, 4.15, 3.21, 5.49, 0.0, 0.69, 0.63, 0.38, 0.15, 1.15, 0.17, 0.01, 0.01, 0.47, 0.27, 0.14], "other_optical_frequencies_cm-1": [52, 88, 120, 136, 139, 141, 158, 202, 202, 203, 225, 278, 288, 363, 438, 526, 640, 696, 1068, 1083], "highest_polar_longitudinal_frequency_cm-1": 1417}, "structure": {"cell": {"a": 8.804, "c": 3.904}, "sites": [["K", "3f", 0.4045, 0, 0], ["Ta", "3g", 0.7537, 0, 0.5], ["B", "2d", "1/3", "2/3", 0.5], ["O", "3f", 0.7367, 0, 0], ["O", "3g", 0.1802, 0, 0.5], ["O", "6k", 0.1879, 0.6846, 0.5]], "relaxed_in": "r²SCAN", "starting_structure": "a measured one from the Crystallography Open Database"}, "ground_state": {"method": "r²SCAN", "program": "dft", "energy_above_hull_meV_per_atom": 0, "magnetic_order": "none"}, "notes_on_the_results": {"notes": ["Of the 37.2 that the ions add to the mean permittivity, 20.2 comes from the vibration at 97 cm⁻¹ (kinetic energy 41% O, 37% Ta and 15% K), 5.49 from that at 230 cm⁻¹ (70% O and 22% Ta) and 4.15 from that at 139 cm⁻¹ (71% K and 25% O). The polar vibrations' mean frequency, weighted by what each adds and taken over inverse squares, is 119 cm⁻¹.", "The lowest optical vibration's kinetic energy is 97% Ta, and the highest one's 64% B and 35% O."]}, "run_times": {"this_property": ["r²SCAN DFPT Γ-point phonons, permittivity and Born charges with their ground state (20 atoms, 54 k-points, further k-points of its own for the field's response): 1.9 min on 4 vCPUs (Intel Xeon 6975P-C)."]}}